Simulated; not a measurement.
{"formula": "Zr2CrFe3", "space_group": "P6_3/mmc", "property": "altermagnetism and spin splitting", "method": {"name": "r²SCAN", "program": "dft", "known_error": "Its classing of a given order agreed with a second analysis for all 137 antiferromagnets in our tests, and r²SCAN overstated the largest splitting by 40% in the one metal that we set against photoemission (Yang et al., arXiv:2405.12575)."}, "notes": ["The remaining notes are on the crystal's structure and ground state.", "r²SCAN puts the magnetic metals Cr, Fe and Co too low in energy beside many of their compounds, so one that has been made can seem unstable, most of all where that element is among its competing phases.", "r²SCAN can give a metal moments that are too large, or that the real one lacks, and can choose the wrong order."], "caution": "The crystal's structure or ground state is in some doubt; see the notes after the results.", "values": {"is_altermagnet": true, "largest_spin_moment_within_a_sphere_μB": 2.37, "wave_type": "g", "mean_splitting_in_the_top_1_eV_of_filled_states_eV": 0.021, "mean_splitting_in_the_bottom_1_eV_of_empty_states_eV": 0.02, "largest_splitting_in_those_filled_states_eV": 0.211, "largest_spin_polarisation_of_a_current_percent": 0, "is_clearly_below_other_sorts_of_order": false}, "structure": {"cell": {"a": 5.013, "c": 8.284}, "sites": [["Zr", "4f", "1/3", "2/3", 0.0638], ["Cr", "2a", 0, 0, 0], ["Fe", "6h", 0.8308, 0.6616, 0.25]], "relaxed_in": "r²SCAN", "starting_structure": "a calculated one from the Materials Project"}, "ground_state": {"method": "r²SCAN", "program": "dft", "energy_above_hull_meV_per_atom": 91, "magnetic_order": "antiferromagnetic"}, "notes_on_the_results": {"notes": ["In the calculated order, spins are parallel out to 2.47 Å, and opposed in half of the Cr–Fe pairs at 2.54 Å and in none of the Fe–Fe pairs at 2.54 Å. The real crystal's pattern can be another.", "It is an altermagnet, of g-wave type. No translation or inversion takes one spin's atoms to the other's, but a sixfold screw rotation does. So the two spins' bands are split, with a sign that changes across four surfaces through Γ. Of the orders that were searched, the best that isn't an altermagnet lies 22 meV per Cr or Fe atom higher. That compares the best order of each sort on the structure and k-points of the search's rougher runs, and so leaves out what each gains by relaxing. An order that alternates from cell to cell is no altermagnet. For each of the 3 distinct ways to double the cell, the one that is most like this order was also run, with no atom moved from this order's own relaxed structure. The one that alternates across the (100) planes couldn't be compared, since a run failed or didn't keep the moments. So the altermagnet isn't ranked against other sorts of order.", "The splittings leave out spin–orbit coupling, and are between each band and the same band of the other spin at its k-point. A mean splitting is over a mesh of 1,009 k-points that is skewed to keep off the planes where symmetry allows no splitting. The largest splitting found in the top 1 eV of the filled states is 0.21 eV, between −0.74 and −0.53 eV from the Fermi level, at a point near k = (0.28, 0.01, 0.32). Bands are paired in order of energy, which understates a splitting where they cross. By its symmetry, a current is unpolarised in every direction. Here k is in the reciprocal axes of the conventional cell.", "The remaining notes are on the crystal's structure and ground state.", "Another structure of this formula, one from the Materials Project in space group Amm2, lies 33 meV per atom below the crystal.", "In its magnetic order, a distortion shifts atoms by up to 0.02 Å, which is averaged out in the structure that is given."]}, "run_times": {"this_property": ["r²SCAN single point with band energies (12 atoms, 600 k-points, bands at 504 k-points, spin-polarised): 2.0 min on 16 vCPUs (Intel Xeon).", "r²SCAN single point, 4 runs (spin-polarised): from 24 s (12 atoms, 8×8×8 k-mesh) to 4.1 min (24 atoms, 256 k-points) on 16 vCPUs (Intel Xeon), summing to 9.7 min.", "Together these used 3.1 vCPU-hours."]}}